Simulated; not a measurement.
{"formula": "HfNbSi", "space_group": "Pnma", "property": "electric field gradients and quadrupole couplings", "method": {"name": "r²SCAN", "program": "dft", "known_error": "In our tests on 74 crystals, 83 quadrupole couplings of various elements lay typically 10% from the measured ones, and within 25% four times in five, though small ones can be far off."}, "notes": ["The gradients are for atoms at rest. Vzz is the tensor's principal value of largest size. A coupling is the size of eQVzz/h, for the isotope's tabulated quadrupole moment Q (Stone, IAEA, INDC(NDS)-0833, 2021).", "Spin–orbit coupling is left out, which can move the gradients at and beside Hf. In our tests it moved some heavy elements' by next to nothing, and Bi's in Bi₂Se₃ by over half."], "caution": "Some of these results are doubtful; see the notes after them.", "structure": {"cell": {"a": 6.965, "b": 3.606, "c": 8.429}, "sites": [["Hf", "4c", 0.0455, 0.25, 0.1658], ["Nb", "4c", 0.1317, 0.25, 0.5592], ["Si", "4c", 0.2513, 0.25, 0.8598]], "relaxed_in": "r²SCAN", "starting_structure": "a calculated one from the Open Quantum Materials Database"}, "values": {"sites": {"Hf": {"Vzz_1e21_V_per_m2": 3.56, "asymmetry": 0.55, "isotope": "177Hf", "quadrupole_coupling_size_MHz": 290, "highest_NQR_line_MHz": 60.2}, "Nb": {"Vzz_1e21_V_per_m2": -2.12, "asymmetry": 0.84, "Vzz_axis": "at 69° to its shortest bond (to Si)", "isotope": "93Nb", "quadrupole_coupling_size_MHz": 16.4, "highest_NQR_line_MHz": 2.57}, "Si": {"Vzz_1e21_V_per_m2": -1.94, "asymmetry": 0.39}}}, "ground_state": {"method": "r²SCAN", "program": "dft", "energy_above_hull_meV_per_atom": 0, "magnetic_order": "none"}, "notes_on_the_results": {"notes": ["By Löwdin's projections, Nb's d orbitals hold 4.42 electrons, and dxy + dx²−y² − (dxz + dyz)/2 − dz² is −0.07, with z along the axis of Vzz. These counts move charge from anions to cations, so they compare only between sites with like neighbours, and to about 0.03 electron. A positive imbalance makes Vzz more positive, but uneven p orbitals, which aren't counted, often outweigh it.", "At Hf and Si, a coarser mesh of k-points may change the gradient by up to a quarter, or by 0.04 × 10²¹ V/m² where it is small.", "Where the asymmetry is near 1, Vzz's sign and axis say little."]}, "run_times": {"this_property": ["r²SCAN single point with electric field gradients (12 atoms, 910 k-points): 17 s on 16 vCPUs (AMD EPYC).", "r²SCAN single point with electric field gradients (12 atoms, 400 k-points): 36 s on 4 vCPUs (AMD EPYC).", "r²SCAN single point (12 atoms, 400 k-points): 46 s on 4 vCPUs (AMD EPYC).", "Together these used 10 vCPU-minutes."]}}